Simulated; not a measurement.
{"formula": "CaMgNp2O8", "space_group": "Cmmm", "property": "relaxed structure and formation energy", "method": {"name": "r²SCAN", "program": "dft", "known_error": "On compounds of Pa to Cm in our tests, with or without rVV10, it missed over 50 measured formation enthalpies by 0.07 to 0.08 eV per atom and 147 volumes by 2.2% on average."}, "notes": ["A learned potential took the relaxation's first steps, and DFT finished it. No distortion of lower symmetry was looked for, except any that an order of spins or orbitals brings, so the crystal may be unstable against one.", "The values with spin–orbit coupling rest on a further run, with no atom moved and the spins started along c. All the others leave it out. With Pa to Cm we haven't tested the coupling's effect on the formation energy against measurement, and it can differ much between functionals and between programs.", "The hull is built from a list of measured and predicted phases of these elements, in the same method. Most of those were relaxed by a learned potential and then loosely by DFT, which in a few left the potential's cell as it was.", "In our tests the cohesive energies of Th to Cm missed by up to 1 eV per atom.", "A label such as O1 counts that element's sites, in the structure's order.", "The formation energy is relative to fcc Ca, hcp Mg, α-Np and O₂ molecules.", "Our list of phases has no other structure of this formula, so none was compared.", "A partly filled 5f shell has several states in r²SCAN, and a calculation can end in one that is up to 0.1 eV per atom above the lowest, with another gap and another ranking of the magnetic orders.", "The moments on neptunium are the spins alone, without the orbital moment, which opposes the spin and is usually as large or larger. The real moments on neptunium, and their order, may be quite different, or they may vanish.", "Neptunium has no stable isotope, so this crystal is radioactive.", "Its gap is called direct or indirect in the zone of the magnetic cell, which is twice as large as the crystal's primitive cell and folds its bands. r²SCAN puts the filled 5f levels of neptunium too high and the empty ones too low, so the real gap may be much wider than r²SCAN's, as it was by 1.5 to 2 eV in our tests of three dioxides.", "With spin–orbit coupling a gap in r²SCAN is usually too narrow, so it needn't be nearer the real one than the gap without.", "r²SCAN can choose the wrong magnetic order, or give one to a crystal that really has none."], "values": {"formation_energy_eV_per_atom": -3.117, "energy_above_hull_meV_per_atom": 26, "cohesive_energy_eV_per_atom": 6.05, "band_gap_eV": 1.45, "gap_is_direct": false, "least_direct_gap_eV": 1.5, "density_g_per_cm3": 6.87, "volume_Å3_per_atom": 13.42, "magnetic_order": "antiferromagnetic", "kind_of_order_is_decided_in_this_method": true, "net_moment_μB_per_formula_unit": 0.0, "formation_energy_with_spin_orbit_eV_per_atom": -3.16, "band_gap_with_spin_orbit_eV": 1.14, "dimensions_of_bonding": 3, "is_polar": false, "nearest_neighbours_Å": {"Np–O": 1.92, "Mg–O": 2.14, "Ca–O": 2.25}, "neighbours": {"Ca": "6 O (2 at 2.25 and 4 at 2.33 Å) [CaO₆ octahedron, angles 74 to 106°]", "Mg": "6 O (4 at 2.14 and 2 at 2.17 Å) [MgO₆ octahedron, angles 82 to 98°]", "Np": "6 O (2 at 1.92, 2 at 2.15 and 2 at 2.16 Å, the nearest two 175° apart) [NpO₆ octahedron, uneven bonds, angles 70 to 107°]", "O1": "2 Np at 2.16 Å and 1 Ca at 2.25 Å", "O2": "2 Np at 2.15 Å and 1 Mg at 2.17 Å", "O3": "1 Np at 1.92 Å, 1 Mg at 2.14 Å and 1 Ca at 2.33 Å"}, "shortest_distances_of_other_pairs_Å": {"Np–Np": 3.4, "Ca–Mg": 3.47, "Mg–Np": 3.73, "Ca–Np": 3.76}, "lowest_mixture_of_other_formulas": [{"formula": "CaNpO4", "space_group": "P2_1/c", "share_of_atoms": 0.5, "formation_energy_eV_per_atom": -3.252, "structure_is_from": "Alexandria"}, {"formula": "MgNpO4", "space_group": "Cmmm", "share_of_atoms": 0.5, "formation_energy_eV_per_atom": -3.034, "structure_is_by_analogy": true}], "energy_above_that_mixture_meV_per_atom": 26}, "structure": {"cell": {"a": 6.636, "b": 6.988, "c": 6.944}, "sites": [["Ca", "2a", 0, 0, 0], ["Mg", "2d", 0, 0, 0.5], ["Np", "4l", 0, 0.5, 0.255], ["O", "4i", 0, 0.3224, 0], ["O", "4j", 0, 0.311, 0.5], ["O", "8o", 0.2108, 0, 0.2675]], "relaxed_in": "r²SCAN", "before_relaxation": {"source": "a calculated one from the Alexandria database", "space_group": "Cmmm", "cell": {"a": 6.731, "b": 7.088, "c": 6.962}, "sites": [["Ca", "2a", 0, 0, 0], ["Mg", "2d", 0, 0, 0.5], ["Np", "4l", 0, 0.5, 0.2547], ["O", "4i", 0, 0.3236, 0], ["O", "4j", 0, 0.3137, 0.5], ["O", "8o", 0.2109, 0, 0.2678]]}}, "notes_on_the_results": {"notes": ["Through its 6 O, Ca shares edges with 2 Mg, and corners with 8 Np. Through its 6 O, Mg shares edges with 2 Ca, and corners with 8 Np. Through its 6 O, Np shares edges with 2 Np, and corners with 4 Ca and 4 Mg."]}, "run_times": {"relaxation_and_ground_state": ["The learned potential PET-OMat, first guess at the structure, which DFT may not use (12 atoms): 6 s on 4 vCPUs (AMD EPYC).", "r²SCAN single point, 16 runs: from 16 s (12 atoms, 72 k-points, light settings) to 89 s (12 atoms, 256 k-points, spin-polarised) on 4 vCPUs (Intel Xeon), summing to 13 min.", "r²SCAN single point, 13 runs (spin-polarised): from 18 s (12 atoms, 72 k-points, light settings) to 43 s (24 atoms, 128 k-points) on 16 vCPUs, summing to 6.7 min.", "r²SCAN relaxation (12 atoms, 72 k-points, spin-polarised, 8 steps): 50 s on 16 vCPUs (Intel Xeon).", "r²SCAN single point with band energies, 3 runs (24 atoms, spin-polarised): from 27 s (16 k-points, bands at 14 k-points) to 74 s (128 k-points, bands at 88 k-points) on 16 vCPUs (Intel Xeon), summing to 2.8 min.", "r²SCAN+SOC single point with band energies, 2 runs (24 atoms, 16 k-points): 4.5 min (bands at 14 k-points) and 33 min (with a search for the band edges over many further k-points) on 16 vCPUs (Intel Xeon).", "Together these used 14 vCPU-hours."]}}